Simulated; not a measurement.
{"formula": "C10H4ClMnO4S", "space_group": "P-1", "property": "effective masses", "method": {"name": "r²SCAN+rVV10 without spin–orbit coupling or phonons, as the bare bands' conductivity masses, averaged over each edge's carriers at 300 K", "program": "The DFT code and BoltzTraP2 26.3.1"}, "notes": ["A carrier's mass is the harmonic mean over directions.", "The distance to the next band is the least at one k-point, among the states within 0.1 eV of the edge.", "A density-of-states mass gives the effective density of states at 300 K, and can lie under the conductivity mass where a band isn't parabolic.", "Values are capped at 50 mₑ. A heavier mass is only rough, and the interpolation's noise can make it far too light.", "Coordinates of k are in the reciprocal axes of the conventional cell.", "The remaining notes are on the crystal's structure and ground state.", "In a crystal of molecules, the gap in r²SCAN+rVV10 was typically 35 to 45% narrower than by G₀W₀ in our tests."], "values": {"electron_mass_mₑ": 15, "electron_masses_by_direction_mₑ": {"at 10° from b": 8.2, "at 19° from [1−11]": 20, "at 17° from the normal to the bc plane": 41}, "electron_density_of_states_mass_mₑ": 9.6, "effective_density_of_conduction_states_at_300_K_per_cm3": 7.5e+20, "conduction_bottom_at": "zone-boundary point k = (0, 0.5, 0.5)", "distance_to_the_next_conduction_band_eV": 0.43, "hole_mass_mₑ": 6.2, "hole_masses_by_direction_mₑ": {"at 3° from [10−1]": 2.3, "at 5° from [101]": 22, "normal to the ac plane": "over 50"}, "hole_density_of_states_mass_mₑ": 9.0, "effective_density_of_valence_states_at_300_K_per_cm3": 6.8e+20, "valence_top_at": "zone-boundary point k = (0.5, 0.5, 0)", "distance_to_the_next_valence_band_eV": 0.2}, "structure": {"cell": {"a": 8.109, "b": 8.724, "c": 9.301, "alpha": 67.77, "beta": 67.86, "gamma": 66.11}, "sites": [["Mn", "2i", 0.1289, 0.2689, 0.0346], ["H", "2i", 0.1662, 0.8494, 0.617], ["H", "2i", 0.2125, 0.5864, 0.3777], ["H", "2i", 0.4465, 0.9358, 0.463], ["H", "2i", 0.4933, 0.6758, 0.2254], ["C", "2i", 0.056, 0.7636, 0.0094], ["C", "2i", 0.1402, 0.0806, 0.2033], ["C", "2i", 0.3014, 0.324, 0.0752], ["C", "2i", 0.3006, 0.7532, 0.6232], ["C", "2i", 0.3068, 0.1312, 0.913], ["C", "2i", 0.3134, 0.582, 0.7148], ["C", "2i", 0.3492, 0.4914, 0.3773], ["C", "2i", 0.3661, 0.3188, 0.4614], ["C", "2i", 0.4596, 0.8032, 0.5348], ["C", "2i", 0.4903, 0.4595, 0.7101], ["O", "2i", 0.157, 0.9538, 0.3052], ["O", "2i", 0.167, 0.7877, 0.0382], ["O", "2i", 0.4074, 0.3587, 0.0998], ["O", "2i", 0.4216, 0.0349, 0.843], ["S", "2i", 0.1018, 0.5266, 0.8143], ["Cl", "2i", 0.1675, 0.2507, 0.5584]], "relaxed_in": "r²SCAN+rVV10", "starting_structure": "a measured one from the Crystallography Open Database"}, "ground_state": {"method": "r²SCAN+rVV10", "program": "dft", "energy_above_hull_meV_per_atom": 340, "magnetic_order": "none"}, "notes_on_the_results": {"notes": ["Holes, whose edge lies at the zone-boundary point k = (0.5, 0.5, 0): 2.32 mₑ at 3° from [10−1], 22.2 at 5° from [101] and 230 normal to the ac plane, with a harmonic mean of 6.24. Their density-of-states mass, with all bands and valleys, is 9.02 mₑ. At the edge's own wavevector, the next band lies 0.42 eV lower. Among the states within 0.1 eV of the edge, that vertical distance falls to about 0.20 eV."], "on_the_method": {"known_error": "We have no test on crystals of molecules or on bands as narrow as its electrons' and holes', whose masses depend strongly on the functional, and whose real carriers often hop as small polarons."}}, "run_times": {"this_property": ["r²SCAN+rVV10 single point with band energies, 6 runs (42 atoms, 3×3×3 k-mesh): from 6 s (bands at 1 k-point) to 85 s (bands at 320 k-points) on 16 vCPUs, summing to 3.8 min.", "BoltzTraP2, band interpolation and Boltzmann transport (42 atoms, 4 bands, 330 irreducible k-points): 5 s on 4 vCPUs (AMD EPYC).", "Together these used 60 vCPU-minutes."]}}